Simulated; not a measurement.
{"formula": "Hf2TeS6", "space_group": "C2/m", "property": "point defect", "of": {"defect": "Hf vacancy"}, "method": {"name": "HSE06 supercell at one k-point, with the atoms held where r²SCAN+rVV10 left them after a search in PBEsol, and corrected for its size", "program": "VASP 6.6.1, with our DFT code for the band gap and the permittivities, and pydefect 0.10.1 for the correction"}, "notes": ["Charges from +4 to −4 were calculated, in a supercell of 54 atoms whose images lie 11.0 Å apart. There, at one mean-value k-point, away from Γ, VASP relaxed 70 defect structures with PBEsol, and then, with r²SCAN+rVV10, the best at each charge that the defect held. A relaxation stops, often at its first step in the second functional, once it is predicted to gain under 4 meV more in the first or 8 meV in the second, and that gain is counted. One that runs out of steps may have up to 50 meV left. The size correction (after Kumagai and Oba) uses a static permittivity of 5 to 137 by axis.", "Only the nearest neighbours are listed, so longer bonds may be left out.", "The remaining notes are on the crystal's structure and ground state.", "The gap in r²SCAN+rVV10 is typically 20 to 30% too narrow, by our tests."], "caution": "Some of these results are doubtful; see the notes after them.", "structure": {"cell": {"a": 16.123, "b": 3.676, "c": 7.354, "beta": 102.36}, "sites": [["Hf", "4i", 0.3307, 0, 0.6625], ["Te", "2a", 0, 0, 0], ["S", "4i", 0.1673, 0, 0.0951], ["S", "4i", 0.1698, 0, 0.5785], ["S", "4i", 0.4932, 0, 0.7389]], "relaxed_in": "r²SCAN+rVV10", "starting_structure": "a calculated one from the Alexandria database"}, "values": {"host_band_gap_eV": 1.75, "stable_charges": [4, 0, -4], "transition_levels": [{"charges": "+4/0", "above_valence_band_eV": null, "below_conduction_band_eV": null}, {"charges": "0/-4", "above_valence_band_eV": null, "below_conduction_band_eV": null}]}, "ground_state": {"method": "r²SCAN+rVV10", "program": "our DFT code", "energy_above_hull_meV_per_atom": 71, "magnetic_order": "none"}, "notes_on_the_results": {"notes": ["VASP then ran HSE06 on nine of the defect's structures and on the perfect cell, with the atoms held. Those are the states that were stable in r²SCAN or might become so, and the hybrid hasn't tested any other charge. The valence-band top is the perfect cell's highest level, moved by r²SCAN's step from its k-point to the true top, and the gap of 1.8 eV is HSE06's by our DFT code. These values leave out spin–orbit coupling, which hardly changes the ground state's gap.", "A hybrid can put a charge's structures and spins in another order than r²SCAN+rVV10 does, and tends to favour bonds between anions. So any other one that r²SCAN+rVV10 had relaxed was to be repeated too, if by r²SCAN+rVV10's differences of energy it would come within 0.2 eV of being stable in HSE06, or within 0.8 eV where it has more such bonds than r²SCAN+rVV10's choice. That added one run, at a charge of −2, but that changes none of the stable states.", "As the Fermi level rises through the gap, the defect's charge goes from +4 to 0, then −4.", "At a charge of −4, its 6 nearest S (at first 2.55 Å away) move about 0.1 Å outwards. At a charge of 0, one S atom nearby moves 2.4 Å, into the empty site, and then has 2 S at 2.10 Å. At a charge of +4, one S atom nearby moves 2.7 Å, into the empty site, and then has 2 S at 2.06 to 2.14 Å, and 6 atoms have between them formed 4 S–S bonds of 2.04 to 2.14 Å.", "Where this defect's charge is +4, +3, +2 or +1, an atom has left its site, or a carrier lies some way off, so the defect has no clear centre. The size correction's point charge is then put at whichever of several places, among the defect's parts, makes the correction largest. One point charge describes so extended a defect only roughly, so those energies and their levels are less sure.", "At a charge of −2 or above, the vacancy's holes can bond the anions around it in many ways. So further starting structures brought those anions together, or moved one towards the empty site. The most promising new structures, if any, were also relaxed in r²SCAN+rVV10, and count where it finds them clearly lower. A still lower one isn't ruled out. Not every starting structure settled in the search for a distortion that traps a hole at a charge of −4, so a lower state at a charge of −3 may have been missed.", "Any figure here that rests on the energy at a charge of +3 may be only rough. The size correction takes the defect for one point charge, which fits at least one of its states there poorly.", "At one or more charges, the potentials at the distant atoms, on which the correction for the supercell's size is aligned, disagree among themselves. So that correction is unusually uncertain there, and the values that it's likeliest to spoil aren't given."], "on_the_method": {"known_error": "This sort of defect wasn't checked systematically, but donors' levels deeper than 0.1 eV were 0.3 eV from measured ones on average, and anion vacancies' 0.5 eV."}}, "run_times": {"this_property": ["Our DFT code, r²SCAN single point, 2 runs (9 atoms): 9 s (36 k-points) and 13 s (200 k-points) on 4 vCPUs (AMD EPYC).", "Our DFT code, r²SCAN single point with band energies, 3 runs (9 atoms, 36 k-points): from 11 s (bands at 25 k-points) to 22 s (bands at 110 k-points) on 4 vCPUs (AMD EPYC), summing to 48 s.", "Our DFT code, HSE06 single point with band energies (9 atoms, 80 k-points, bands at 4 k-points): 97 s on 16 vCPUs (AMD EPYC).", "Our DFT code, r²SCAN single point with band energies (9 atoms, 96 k-points, bands at 4 k-points): 18 s on 4 vCPUs (Intel Xeon).", "Our DFT code, r²SCAN DFPT Γ-point phonons, permittivity and Born charges with their ground state (9 atoms, 80 k-points, further k-points of its own for the field's response): 38 s on 16 vCPUs (AMD EPYC).", "Our DFT code, r²SCAN DFPT Γ-point phonons with their ground state (9 atoms, 288 k-points): 74 s on 16 vCPUs (Intel Xeon).", "pydefect, finite-size charge corrections, 76 runs: 2 to 5 s each on 4 vCPUs, summing to 4.0 min.", "Its runs, timed or not, include those on the perfect crystal, and the semilocal search for the defect's structures."]}}